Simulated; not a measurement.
{"formula": "K3Co2F7", "space_group": "C2", "property": "piezoelectric response", "method": {"name": "r²SCAN+U (U = 2.3 eV on Co), from the Berry phases and stresses of strained cells, the Born charges and the vibrations at Γ, at 0 K, with those charges from Berry phases, and with the electronic permittivity in HSE06, in its magnetic order and averaged over that order's domains", "program": "dft", "known_error": "In our tests of r²SCAN on three crystals like wurtzite, d₃₃ was 2 to 20% from the measured one, and a soft crystal's coefficients, or those whose electrons' and atoms' parts largely cancel, can be much further off; none of those tests was on a magnet."}, "notes": ["Perturbation theory here doesn't take r²SCAN with spin, so the electronic permittivity, on which k² and g rest in part, is HSE06's. In our tests HSE06's electronic permittivity was 5% below the measured one in MnO, and 7 to 25% below PBEsol+U's in four oxides.", "The coefficients are the independent ones of one structural domain, in Voigt's notation, with x along a and y in the plane of a and b. e is for a held strain, and d for a free crystal. Both change sign in the inverted crystal.", "The remaining notes are on the crystal's structure and ground state.", "In our tests on five chlorides and bromides, the gap in r²SCAN with a U was up to 1.5 eV too narrow. We have tested no fluoride, whose gap may be several eV too narrow.", "r²SCAN+U can choose the wrong magnetic order, or give one to a crystal that really has none.", "With a U, an order of the d orbitals can distort a crystal far more than it really does."], "caution": "Some of these results are doubtful; see the notes after them.", "structure": {"cell": {"a": 21.519, "b": 4.065, "c": 4.065, "beta": 100.87}, "sites": [["K", "2a", 0, 0, 0], ["K", "4c", 0.1844, 0.0068, 0.1819], ["Co", "4c", 0.0967, 0.5039, 0.5972], ["F", "2b", 0, 0.5075, 0.5], ["F", "4c", 0.0951, 0.0037, 0.5958], ["F", "4c", 0.0951, 0.5034, 0.096], ["F", "4c", 0.1923, 0.5004, 0.6957]], "relaxed_in": "r²SCAN+U (U = 2.3 eV on Co)", "starting_structure": "a calculated one from the Materials Project"}, "values": {"largest_longitudinal_e_C_per_m2": 0.03, "largest_longitudinal_d_pC_per_N": 0.3, "largest_shear_d_pC_per_N": 0.7, "size_of_hydrostatic_d_pC_per_N": 0.1, "largest_longitudinal_g_mV_m_per_N": 5.2, "largest_thickness_coupling_k2_percent": 0.0, "largest_shear_thickness_coupling_k2_percent": 0.0, "largest_clamped_film_e31f_C_per_m2": 0.02, "largest_harvesting_figure_GPa": 0.01, "e_C_per_m2": {"e14": 0.0, "e16": 0.0, "e21": -0.01, "e22": 0.03, "e23": 0.0, "e25": -0.01, "e34": 0.02, "e36": -0.01}, "d_pC_per_N": {"d14": -0.1, "d16": -0.2, "d21": -0.1, "d22": 0.3, "d23": -0.1, "d25": -0.3, "d34": 0.6, "d36": -0.4}, "elastic_constants_GPa": {"C11": 106, "C12": 36.5, "C13": 39.0, "C22": 119, "C23": 34.6, "C33": 117, "C44": 26.6, "C55": 23.5, "C66": 21.4, "C15": 5.0, "C25": 0.4, "C35": -7.2, "C46": -1.3}}, "ground_state": {"method": "r²SCAN+U", "program": "dft", "energy_above_hull_meV_per_atom": 0, "magnetic_order": "antiferromagnetic"}, "notes_on_the_results": {"notes": ["The longitudinal e is largest in size along b, at +0.03 C/m². Of that, 0.00 comes from the electrons with the atoms held, and +0.03 from the atoms' shifts.", "A plate's most nearly longitudinal thickness vibration has a coupling k² of under 0.1%, however the plate is cut. A shear thickness vibration's k² is under 0.1% in any cut.", "In a film that its substrate holds in the plane, the transverse coefficient e₃₁,f, which is the charge on its faces for a stretch in the plane, is up to 0.02 C/m² in size, with the film's normal along (x, y, z) = (−0.12, 0.97, 0.23). The harvesting figure e₃₁,f²/ε is under 0.1 GPa.", "In size, the largest longitudinal d is 0.3 pC/N, along (x, y, z) = (−0.28, 0.73, 0.62). The largest voltage coefficient g of a plate with electrodes on its faces, which is d over the free crystal's permittivity, both along its normal, is 5.2 mV m/N, along (x, y, z) = (−0.30, 0.73, 0.61). The largest shear coefficient of any cut is 0.7 pC/N in size, with the field along (x, y, z) = (−0.32, 0.00, 0.95), and the shear in a plane that contains the field. The hydrostatic coefficient, which is the polarisation that an equal pressure on all sides gives, is 0.1 pC/N in size. For a field along the polar axis, in whichever sense gives the larger result, the least of the three principal strain coefficients is −0.2 pC/N. That is no further from zero than its error of 0.8 pC/N, so its sign isn't settled.", "No total e here reaches 0.1 C/m², and two programs' values can differ by 0.02 C/m², so e and the figures that follow from it are rough.", "For comparison, the crystal was relaxed again and calculated wholly in PBEsol, with a U of 3.32 eV on Co. Its volume there is 0.5% smaller, and its space group is Fmm2. Its gap on the k-mesh is then 3.28 eV. That gives a largest longitudinal e of 0.04 C/m² and d of 0.6 pC/N. That relaxation, and any run in PBEsol with phonons or Berry phases, count in this record's times, but not in its values.", "The remaining notes are on the crystal's structure and ground state.", "The crystal's structure is within 0.1 Å of space group I4/mmm.", "The crystal's relaxation began in space group I4/mmm with 12 atoms in the primitive cell, and didn't keep that symmetry."]}, "run_times": {"this_property": ["r²SCAN+U finite-difference Γ-point phonons with their ground state (24 atoms, 32 k-points, spin-polarised): 3.6 h on 16 vCPUs (AMD EPYC).", "r²SCAN+U single point with Berry-phase polarisation, 86 runs (24 atoms, spin-polarised): from 20 s to 50 s (both of those: 48 k-points) on 16 vCPUs, summing to 50 min.", "HSE06 single point (24 atoms, 9 k-points, spin-polarised): 6.2 min on 16 vCPUs (AMD EPYC).", "HSE06 DFPT permittivity and Born charges with their ground state (24 atoms, 9 k-points, further k-points of its own for the field's response, spin-polarised): 3.0 min on 32 vCPUs (AMD EPYC).", "PBEsol+U single point, 2 runs (24 atoms, 32 k-points, spin-polarised): 19 s each on 16 vCPUs (AMD EPYC).", "PBEsol+U single point, 2 runs (24 atoms, 20 k-points, spin-polarised, light settings): 16 to 21 s each on 4 vCPUs (AMD EPYC).", "PBEsol+U search for the lowest filling of the orbitals, 2 runs (24 atoms, spin-polarised, light settings): 26 s (15 k-points) and 2.6 min (9 k-points) on 4 vCPUs (AMD EPYC).", "PBEsol+U relaxation, 2 runs (24 atoms, spin-polarised): 32 s (32 k-points, 6 steps) and 33 s (160 k-points, 2 steps) on 16 vCPUs (AMD EPYC).", "PBEsol+U single point with band energies, 2 runs (24 atoms, 160 k-points, spin-polarised): 26 s (bands at 13 k-points) and 46 s (bands at 74 k-points) on 16 vCPUs (AMD EPYC).", "PBEsol+U DFPT Γ-point phonons, permittivity and Born charges with their ground state (24 atoms, 36 k-points, spin-polarised): 48 min on 16 vCPUs (AMD EPYC).", "PBEsol+U single point with Berry-phase polarisation, 7 runs (24 atoms, 5×5×5 k-mesh, spin-polarised): 18 to 27 s each on 16 vCPUs (AMD EPYC), summing to 2.6 min.", "Together these used 88 vCPU-hours."]}}